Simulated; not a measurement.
{"material": "amorphous Ga₁₉Ge₁₄Te₆₇", "nominal_atomic_percent": {"Ga": 19.0, "Ge": 14.0, "Te": 67.0}, "how_its_cells_were_made": "A learned potential (a NEP) cooled 6 melts of about 100 atoms (starting temperature 1200 K) at 0.7 K/ps, under 0.3 GPa, and another, PET-MAD, annealed them. VASP, in r²SCAN+rVV10 without spin, then relaxed each glass's atoms and volume at 0 K. The melts were cooled under a load, which was chosen to bring six trial glasses near their measured densities. So fast a quench leaves more disorder than a real glass has, and the composition may really crystallise or unmix.", "cell": "Number 5 of 6. One cell's values scatter about the glass's.", "atoms_in_the_cell": {"Ga": 18, "Ge": 14, "Te": 65}, "structure": {"method": "A learned potential's quench, last relaxed in r²SCAN+rVV10 by our DFT code.", "cubic_cell_side_angstrom": 14.849, "positions_angstrom": {"Ga": [[7.12, 1.15, 7.73], [10.59, 0.39, 7.71], [9.37, 6.2, 2.3], [0.96, 11.97, 0.38], [0.07, 3.78, 14.01], [3.17, 1.34, 7.76], [3.17, 6.66, 3.95], [5.64, 4.61, 7.87], [13.86, 8.41, 13.75], [7.51, 12.64, 13.84], [7.94, 3.51, 10.47], [8.8, 10.23, 1.48], [12.62, 8.06, 10.22], [1.94, 0.72, 1.26], [4.3, 7.73, 9.51], [7.97, 3.49, 0.02], [5.66, 9.03, 13.1], [4.11, 13.37, 13.65]], "Ge": [[5.7, 10.62, 11.18], [5.97, 7.53, 1.61], [11.64, 7.67, 5.85], [12.75, 11.53, 3.22], [5.91, 1.14, 1.11], [14.36, 2.12, 8.33], [0.4, 0.0, 12.62], [0.3, 8.49, 3.66], [1.09, 5.98, 11.39], [13.58, 14.72, 9.45], [13.86, 11.65, 11.7], [8.37, 12.24, 6.47], [12.78, 0.09, 5.19], [9.46, 8.87, 4.71]], "Te": [[8.1, 10.01, 13.75], [0.13, 1.47, 5.84], [2.24, 6.19, 9.12], [5.15, 1.11, 9.5], [8.07, 5.67, 4.54], [10.47, 1.23, 5.28], [7.36, 9.95, 7.38], [10.77, 7.61, 8.43], [2.74, 0.79, 13.52], [2.37, 4.7, 13.24], [13.65, 10.02, 6.84], [8.13, 3.59, 7.78], [14.29, 7.34, 6.34], [0.0, 9.47, 9.69], [6.43, 0.95, 5.25], [6.92, 9.49, 3.19], [8.11, 2.07, 2.16], [13.16, 4.4, 8.22], [7.86, 6.29, 0.15], [10.26, 3.56, 13.67], [5.72, 13.29, 0.92], [9.8, 13.72, 14.1], [5.45, 7.08, 7.24], [10.71, 8.52, 2.27], [12.93, 14.17, 2.76], [13.17, 5.86, 14.12], [1.16, 8.46, 12.18], [1.69, 2.42, 9.6], [2.04, 13.19, 2.37], [13.8, 2.11, 12.19], [0.08, 11.58, 4.85], [6.02, 2.27, 13.62], [3.85, 2.02, 2.43], [13.84, 13.36, 14.19], [6.37, 13.06, 4.89], [5.82, 6.92, 11.5], [4.17, 3.23, 6.08], [1.26, 6.24, 2.12], [5.98, 13.21, 11.73], [11.84, 13.26, 10.81], [2.57, 11.37, 13.28], [2.83, 9.16, 4.28], [9.63, 12.69, 1.87], [14.38, 9.86, 1.09], [4.12, 8.89, 0.32], [8.05, 10.11, 10.04], [8.81, 1.13, 11.19], [14.56, 2.19, 1.25], [5.35, 5.48, 3.08], [9.42, 5.29, 11.68], [0.93, 13.49, 10.42], [2.07, 5.18, 5.9], [10.88, 5.06, 5.27], [12.53, 13.38, 7.35], [11.76, 9.23, 12.42], [0.68, 3.89, 3.61], [5.18, 3.83, 10.42], [13.3, 5.43, 11.08], [10.96, 2.09, 9.68], [3.7, 10.34, 9.55], [10.36, 11.5, 4.89], [11.32, 4.51, 2.55], [4.68, 12.15, 7.14], [8.48, 13.9, 8.6], [2.58, 13.92, 6.63]]}}, "density": {"method": "The volume that VASP's r²SCAN+rVV10 gave after the learned potential's quench.", "known_error": "It was about 4% under the measured density in 32 chalcogenide glasses and films.", "g_per_cm3": 5.36}, "thermal_conductivity": {"method": "Calculated by the harmonic theory of Allen and Feldman, in r²SCAN+rVV10 without spin, by our plane-wave PAW DFT code. That relaxed the cell's atoms again at its volume, to 0.003 eV/Å, and found its force constants by perturbation theory, at 420 eV and Γ. They were interpolated to 4×4×4 wavevectors, with the long-ranged forces of the Born charges. A mode's diffusivity sums its couplings to the others by the heat flux, and we gave that sum's delta function a Gaussian's standard deviation of 0.32 meV, which is four spacings of the lower half of the modes. The modes have Bose–Einstein statistics, and the structure is frozen at every temperature. Anharmonicity, the long free paths of sound waves, any electrons' heat and a film's interfaces are left out.", "known_error": "It usually reads low, and it failed its check on changes. For about 35 chalcogenide glasses and films at room temperature, it gave a median of about 0.75 of the measured value, and 0.6 to 1.15 for eight in ten. Most bulk selenides read about 0.7, as did Ge₂Sb₂Te₅, the best-measured film, while one laboratory's films and two Te-rich glasses mostly read high. It followed the changes among bulk Ge–Ga–Se glasses, but among like tellurides it did worse than assuming none. Other temperatures are unchecked, and many such glasses soften or crystallise below 600 K.", "at_300_k_w_per_m_k": 0.132, "along_x_y_and_z_at_300_k_w_per_m_k": [0.113, 0.149, 0.133], "by_temperature_w_per_m_k": {"100 K": 0.123, "150 K": 0.128, "200 K": 0.13, "250 K": 0.131, "300 K": 0.132, "400 K": 0.132, "500 K": 0.133, "600 K": 0.133}}, "dielectric_response": {"method": "Perturbation theory in r²SCAN+rVV10 by our DFT code, on one shifted k-point, with the ions' part from the harmonic modes at Γ. One soft mode can dominate that part in a cell.", "known_error": "These weren't checked against measurements, and defect levels in a quenched cell's gap can inflate them. In 99 chalcogenide cells the electronic constant was a median 6% above that of a method in VASP, and the static one 9%. In this cell, the program warned that the k-points may be too few for this response.", "electronic_dielectric_constant": 13.6, "static_dielectric_constant": 27.9, "mean_born_charges_e": {"Ga": 2.32, "Ge": 2.19, "Te": -1.12}}, "run_times": ["r²SCAN+rVV10 relaxation, perturbation theory with a field and Allen–Feldman sums in our DFT code (97 atoms): 4,663 s on 16 vCPUs (AMD EPYC)."]}